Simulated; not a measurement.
{"formula": "BiI3", "space_group": "P-31m", "property": "point defect", "of": {"defect": "interstitial Bi"}, "method": {"name": "DD-RSH-CAM supercell at one k-point, with the atoms held where r²SCAN+rVV10 left them after a search in PBEsol, and corrected for its size", "program": "VASP 6.6.1, with our DFT code for the band gap and the permittivities, and pydefect 0.10.1 for the correction"}, "notes": ["Charges from +3 to −1 were calculated, in a supercell of 48 atoms whose images lie 13.0 Å apart. There, at one mean-value k-point, away from Γ, VASP relaxed 23 defect structures with PBEsol, and then, with r²SCAN+rVV10, the best at each charge that the defect held. A relaxation stops, often at its first step in the second functional, once it is predicted to gain under 4 meV more in the first or 8 meV in the second, and that gain is counted. One that runs out of steps may have up to 50 meV left. The size correction (after Kumagai and Oba) uses a static permittivity of 6.0 to 17.3 by axis.", "Only the nearest neighbours are listed, so longer bonds may be left out.", "The remaining notes are on the crystal's structure and ground state.", "Without spin–orbit coupling, the gap in r²SCAN+rVV10 of a compound of Pb, Bi or Po can be far wider than the real one, as it is in PbTe and Bi₂Te₃.", "With spin–orbit coupling a gap in r²SCAN+rVV10 is usually too narrow, so it needn't be nearer the real one than the gap without."], "caution": "Some of these results are doubtful; see the notes after them.", "structure": {"cell": {"a": 7.532, "c": 7.001}, "sites": [["Bi", "2c", "1/3", "2/3", 0], ["I", "6k", 0.3336, 0, 0.2572]], "relaxed_in": "r²SCAN+rVV10", "starting_structure": "a calculated one from the Materials Project"}, "values": {"host_band_gap_eV": 3.28, "stable_charges": [3, 1, -1], "further_charges_may_be_stable": true, "transition_levels": [{"charges": "+3/+1", "above_valence_band_eV": 1.93, "below_conduction_band_eV": 1.35}, {"charges": "+1/-1", "above_valence_band_eV": 1.95, "below_conduction_band_eV": 1.32}]}, "ground_state": {"method": "r²SCAN+rVV10", "program": "our DFT code", "energy_above_hull_meV_per_atom": 0, "magnetic_order": "none"}, "notes_on_the_results": {"notes": ["VASP then ran DD-RSH-CAM on five of the defect's structures and on the perfect cell, with the atoms held. Those are the states that were stable in r²SCAN or might become so, and the hybrid hasn't tested any other charge. The valence-band top is the perfect cell's highest level, moved by r²SCAN's step from its k-point to the true top, and the gap of 3.3 eV is DD-RSH-CAM's by our DFT code. These values leave out spin–orbit coupling, which narrows the ground state's gap by 1.29 eV. DD-RSH-CAM's share of exact exchange falls from 100% at short range to 16% at long range, which is the inverse of the crystal's electronic permittivity, and is half way between at 0.4 Å.", "As the Fermi level rises through the gap, the defect's charge goes from +3 to +1, then −1. (+3/+1) lies 1.93 eV above the valence-band top and 1.35 eV below the conduction-band bottom. It takes more than one electron at once (negative U), and there the charge +2 lies 0.33 eV higher. (+1/−1) lies 1.95 eV above the valence-band top and 1.32 eV below the conduction-band bottom. It takes more than one electron at once (negative U), and there the charge 0 lies 0.30 eV higher.", "Counting from the valence-band top, the study from r²SCAN+rVV10's energies, in HSE06's gap of 2.9 eV, has (+3/+1) at 1.71 eV; (+1/−1) at 1.76 eV. That puts (+3/+1) 1.17 eV and (+1/−1) 1.13 eV below HSE06's conduction-band bottom.", "At a charge of +3, it has 6 I at 3.09 Å. At a charge of +1, it has 4 I at 2.91 to 3.42 Å and 1 Bi at 3.05 Å, and 2 I atoms have moved 0.7 to 0.8 Å away from it. At a charge of −1, it has 1 I at 2.78 Å and 2 Bi at 3.02 to 3.05 Å, and one I atom has moved 1.9 Å away from it.", "At a charge of −1 at least one starting structure didn't settle, or rearranged the whole cell, and is left out. The search stops at a charge of +3, though the defect has more electrons to lose. So a level may be missing where the Fermi level is low."], "on_the_method": {"known_error": "This sort of defect wasn't checked systematically, but donors' levels deeper than 0.1 eV were 0.4 eV from measured ones on average, and anion vacancies' 0.2 eV."}}, "run_times": {"this_property": ["Our DFT code, r²SCAN DFPT permittivity and Born charges with their ground state (8 atoms, 4×4×4 k-mesh, further k-points of its own for the field's response): 29 s on 16 vCPUs (AMD EPYC).", "Our DFT code, RPA@r²SCAN dielectric matrix at one q-point with its ground state (8 atoms, 2 k-points, 1,435 empty bands, 150 eV screening cutoff): 63 s on 16 vCPUs (Intel Xeon).", "Our DFT code, DD-RSH-CAM single point (8 atoms, 36 k-points): 83 s on 16 vCPUs (Intel Xeon).", "Our DFT code, r²SCAN single point, 2 runs (8 atoms): 8 s (36 k-points) and 12 s (150 k-points) on 4 vCPUs (AMD EPYC).", "Our DFT code, r²SCAN single point with band energies, 3 runs (8 atoms, 36 k-points): from 8 s (bands at 3 k-points) to 15 s (bands at 38 k-points) on 4 vCPUs (AMD EPYC), summing to 34 s.", "Our DFT code, HSE06 single point (8 atoms, 36 k-points): 43 s on 16 vCPUs (AMD EPYC).", "Our DFT code, r²SCAN single point with band energies (8 atoms, 4×4×4 k-mesh, bands at 4 k-points): 11 s on 4 vCPUs (AMD EPYC).", "Our DFT code, r²SCAN DFPT Γ-point phonons, permittivity and Born charges with their ground state (8 atoms, 4×4×4 k-mesh, further k-points of its own for the field's response): 37 s on 16 vCPUs (AMD EPYC).", "pydefect, finite-size charge corrections, 29 runs: 2 to 3 s each on 4 vCPUs, summing to 72 s.", "Its runs, timed or not, include those on the perfect crystal, and the semilocal search for the defect's structures."]}}